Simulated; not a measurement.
{"formula": "La2CrNpS6", "space_group": "P2_1/c", "property": "orbital make-up of the electronic states", "method": {"name": "r²SCAN, with Löwdin's projections of the states", "program": "our DFT code", "known_error": "In our tests on 61 crystals, our DFT code and VASP agreed within 0.05 eV on a centre and 1 point on a share nine times in ten, but another choice of orbitals often changes a share by 10 to 60% of itself, and typically moves a centre by 0.1 eV, or by 0.3 for an early metal's d and 0.7 for a metal's p."}, "notes": ["Our DFT code projects the states on free atoms' orbitals, made orthogonal by Löwdin's method, and our own script averages over energy, so counts and shares are approximate.", "A shell's centre is the mean energy of the middle 80% of its filled states, over all its element's atoms, and its marks are the means around their 10% and 90% points. Its count includes its share of the bonds, so a formally empty shell has one too.", "In reality the 5f states of Np are much changed by spin–orbit coupling and by correlation, which are left out, so their figures are only a rough guide.", "The shares of the highest filled and the lowest empty state are means over any states that are degenerate with them. Those within 0.3 eV can differ, since a flatter band nearby can outweigh that state.", "The rest of the states lies in shells that aren't named, such as most elements' outer s, or in no orbital, as between the atoms. Most metals' empty p shells aren't projected on, so their neighbours' counts and shares take in part of that weight.", "The d shells of La and Np are wide enough to take in part of the neighbours' states, so their weight in the filled states can be too high.", "The f shell of La is empty in the free atom, so its count is mixed in from other states, and its weight in the filled states depends much on the projection.", "r²SCAN puts the empty f levels of La too low, so their share of the lowest empty states can be too high.", "The remaining notes are on the crystal's structure and ground state.", "A partly filled 5f shell has several states in r²SCAN, and a calculation can end in one that is up to 0.1 eV per atom above the lowest, with another gap and another ranking of the magnetic orders.", "The ground state's moments on neptunium are the spins alone, without the orbital moments that spin–orbit coupling brings. The real moments on neptunium, and their order, may be quite different, or they may vanish.", "r²SCAN puts the filled 5f levels of neptunium too high and the empty ones too low, so the real gap may be much wider than r²SCAN's.", "With spin–orbit coupling a gap in r²SCAN is usually too narrow, so it needn't be nearer the real one than the gap without.", "r²SCAN can choose the wrong magnetic order, or give one to a crystal that really has none."], "values": {"filled_shells": {"La 5d": {"electrons_per_atom": 1.6, "centre_eV": null, "lower_mark_eV": null, "upper_mark_eV": -2.1}, "La 4f": {"electrons_per_atom": 0.2, "centre_eV": -2.57, "lower_mark_eV": -4.1, "upper_mark_eV": -1.2}, "Cr 3d": {"electrons_per_atom": 4.7, "centre_eV": -2.98, "lower_mark_eV": -5.3, "upper_mark_eV": -1.5}, "Np 6d": {"electrons_per_atom": 2.0, "centre_eV": null, "lower_mark_eV": null, "upper_mark_eV": -2.4}, "Np 5f": {"electrons_per_atom": 4.2, "centre_eV": -0.55, "lower_mark_eV": -2.4, "upper_mark_eV": -0.2}, "S 3p": {"electrons_per_atom": 4.6, "centre_eV": -3.27, "lower_mark_eV": -4.8, "upper_mark_eV": -1.9}}, "shares_within_0.3_eV_of_the_valence_band_top_percent": {"Np 5f": 80, "S 3p": 11, "Cr 3d": 3, "La 5d": 2, "La 4f": 1, "the rest": 2}, "shares_within_0.3_eV_of_the_conduction_band_bottom_percent": {"Cr 3d": 44, "S 3p": 18, "Np 6d": 13, "La 5d": 8, "Np 5f": 6, "La 4f": 3, "the rest": 8}, "shares_of_the_highest_filled_state_percent": {"Np 5f": 70, "S 3p": 23, "La 5d": 5, "La 4f": 1, "the rest": 1}, "shares_of_the_lowest_empty_state_percent": {"Cr 3d": 48, "Np 6d": 16, "S 3p": 14, "La 5d": 12, "La 4f": 3, "the rest": 7}, "other_spins_edge_below_the_valence_band_top_eV": 1.49, "other_spins_edge_above_the_conduction_band_bottom_eV": 0.98, "top_and_bottom_have_opposite_spins": false}, "structure": {"cell": {"a": 6.654, "b": 7.231, "c": 11.637, "beta": 123.21}, "sites": [["La", "4e", 0.2136, 0.0921, 0.7475], ["Cr", "2a", 0, 0, 0], ["Np", "2d", 0.5, 0, 0.5], ["S", "4e", 0.105, 0.2025, 0.4386], ["S", "4e", 0.2435, 0.6778, 0.4419], ["S", "4e", 0.3546, 0.0363, 0.232]], "relaxed_in": "r²SCAN", "starting_structure": "a calculated one from the Alexandria database"}, "ground_state": {"method": "r²SCAN", "program": "our DFT code", "energy_above_hull_meV_per_atom": 49, "magnetic_order": "ferromagnetic"}, "notes_on_the_results": {"notes": ["Part of La 5d lies far down, among the s bands, which pull its lower mark down to −12.2 eV, and can pull its centre too, which comes out at −4.34 eV, so neither is given as a value.", "Part of Np 6d lies far down, among the s bands, which pull its lower mark down to −13.0 eV, and can pull its centre too, which comes out at −5.11 eV, so neither is given as a value.", "Energies are from the valence-band top, and states are counted down to −12 eV, or −17 for La 5d, Cr 3d, Np 6d and S 3p. A shell may have gaps between its marks, so its centre is a mean and needn't be a level. Weight in a distant band can pull a mark far out, and the centre too."]}, "run_times": {"this_property": ["Our DFT code, r²SCAN single point with density of states (20 atoms, 60 k-points, 432-point k-mesh for the density of states, spin-polarised): 4.6 min on 16 vCPUs (Intel Xeon)."]}}